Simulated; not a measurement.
{"what": "The least recoil energy that knocks AlCl off a surface, as in sputtering and in the ion step of plasma atomic layer etching", "surface": "bare Al(110), then modified (added Cl: 12 in the cell, or 13.3 per nm²)", "kick": "It's given to the group AlCl, led by its Al, with ligands that it shared with its neighbours, along the outward normal. All its atoms get the same velocity, whereas a real collision usually hits one. Of a recoil of the Al alone, only 43% would be the motion of the group as a whole, so its threshold could be quite different.", "series": "Other records change the material, its ending, the modifier, its coverage, the kicked atoms or the angle.", "method": "Born–Oppenheimer molecular dynamics in plane-wave PAW DFT, with r²SCAN in VASP, a cutoff of 400 eV and no dipole correction. It has a shifted 2×2 mesh, Gaussian smearing of 0.2 eV, whose free energy it follows, and the PAW files Al and Cl.", "search": "The kicked atoms are given one common velocity, and the rest start still, at 0 K. Velocity Verlet moves them on VASP's forces, with no thermostat and a time step that keeps each move under about 0.1 Å. As bonds stretch, the electrons are solved again from spin-polarised starts, and a lower state is taken. A trial near the threshold then goes back to about where that state became the lower. The energy that it still gains is added to the outward motion of the kicked atoms and their ligands. A trial ends once the leading atom has turned back, or has come clear, with whatever it carries, by 2.5 Å more than the covalent radii's sum and at least 4 Å, or by 0.8 Å less once it's over the whole slab and pulled by under 0.2 eV/Å. One that does neither in 1.6 ps or 700 steps, or that nears the slab's next image, counts as not leaving. One that is clear counts as leaving if it has energy to spare. That is its kinetic energy along the normal, less the binding that remains and the numerical drift of the total energy, of which a hot molecule, or one with atoms that weren't kicked, is charged only its rise's share. The binding comes from the slab and the fragment calculated apart, each neutral and as it stands. Kicks are tried until one that takes it off and one that doesn't lie within 6%. That assumes that a stronger kick never does less, which can fail where the atom runs into others or can take them with it. Where that seemed likely, a weaker kick was tried too.", "limits": "This is one site and one direction, and counts only the first flight. What leaves is taken to be neutral, and the electrons stay in their lowest state that was found. Their total spin is free to change, which a real flight may be too quick for, and would then cost more. There are no vibrations, which would spread the threshold, and no spin–orbit coupling, which would lower it for a heavy open-shell atom. It isn't the ion energy at which sputtering begins, since an ion passes on only part of its energy, and that has to be turned outwards.", "check_against_measurements": "Three thresholds in r²SCAN were checked against electron-beam damage. A threshold's largest part is the energy to free an atom, which was checked by 24 elements' cohesive energies, without zero-point or spin–orbit terms. In r²SCAN those are a mean of 0.36 eV (6%) off, and the differences between elements 0.51 eV (25%), of which 94% have the right sign. The three thresholds meet the marks that were set beforehand, but those differences miss theirs, of 20%, so a comparison between elemental solids is rough. Al's own cohesive energy is 3.61 eV, 6.5% over the measured one (Kittel, 2005). Its bonds to other elements weren't checked.", "slab": "Al₆₄Cl₁₂, over 90 Å². The slab was cut from the bulk crystal, with 8 atomic layers. The lowest 3 are held at the bulk's places. The modified layer is the lowest, in r²SCAN+rVV10 in our DFT code, of those that learned potentials proposed after 15,625 trial structures. A plasma leaves a layer that is less ordered, and often thicker. Its lattice is r²SCAN+rVV10's, from our DFT code. Its free atoms were relaxed in r²SCAN in VASP, to a largest force of 0.04 eV/Å.", "threshold_in_r²SCAN": {"eV": 5.88, "between_eV": [5.724, 6.039], "found": "as the middle of those two kicks, to within 2.7%", "the_Al_leaves_just_above_it_as": "Al₄Cl₁₀"}, "the_kicked_atoms": {"about": "In r²SCAN, before the kick. Bonds are judged by distance, up to 1.25 times the covalent radii's sum, but none is counted between a compound's cations, and only one for an H on a non-metal. Bader's charges scatter by about 0.1 e between like atoms.", "kicked_mass_Da": 62.4, "depth_of_the_Al_under_the_highest_atom_Å": 5.69, "bonds_to_the_rest_Å": {"Al–Al": [2.72, 2.73, 2.74, 2.76, 2.79, 2.83], "Cl–Al": [2.23]}, "bonds_within_the_group_Å": {"Al–Cl": [2.36]}, "in_the_way": "Going straight, a kicked Al would pass 2.00 Å from Al 67. They're 3.57 Å apart at rest, and their covalent radii sum to 2.42. That atom is carried off too.", "Bader_charges_e": {"the_kicked_Al": 0.31, "the_whole_group": -0.54, "mean_of_the_atoms_that_hold_it": {"Al": 0.43}}}, "frozen_removal_energy": {"about": "The energy to take the kicked atoms far away with every atom frozen, theirs and the slab's, as single points on the r²SCAN structure. The slab and the free atoms are each neutral, and each the lowest that a few starting spins led to. The other methods start from r²SCAN's electronic states, and only rVV10 has long-range dispersion. Nothing relaxes, so it's more than a desorption energy.", "eV": {"r²SCAN": 4.1, "r²SCAN+rVV10": 4.39, "PBEsol": 4.02, "RPBE": 3.04}, "the_methods": "agree that it costs energy", "spread_eV": 1.35, "spread_%_of_r²SCAN's": 32.9, "moments_in_r²SCAN_μB": {"free AlCl": 0, "the slab that is left": 0.5}}, "trials_in_r²SCAN": [{"kick_eV": 5.724, "outcome": "the Al turned back", "after_fs": 1197, "steps_calculated": 316, "highest_rise_of_the_group's_centre_Å": 6.08, "drift_of_the_total_energy_%_of_the_kick": -3.1}, {"kick_eV": 6.039, "outcome": "Al₄Cl₁₀ leaves", "kicked_atoms_that_the_Al_left_behind": ["Cl"], "after_fs": 1192, "steps_calculated": 316, "highest_rise_of_the_group's_centre_Å": 10.57, "binding_that_remains_eV": 0.28, "spare_eV": 0.06, "drift_of_the_total_energy_%_of_the_kick": -4.8}], "the_slowest_flight_that_left": {"about": "In r²SCAN, after the kick of 6.039 eV. The rise, the kinetic energy and the pull are along the normal, for the centre of mass of the kicked atoms with any ligands that hung on them, less any that have broken away. Their moment is that within the PAW spheres, which hold only part of it.", "columns": ["fs", "rise_Å", "kinetic_energy_eV", "the_cell's_potential_energy_eV", "pull_back_eV_per_Å", "moment_μB"], "rows": [[13.57, 0.57, 5.22, 0.77, 2.49, 0.0], [27.28, 1.08, 3.68, 2.09, 3.37, 0.0], [44.15, 1.58, 2.07, 3.12, 2.78, 0.0], [63.77, 2.0, 1.16, 3.34, 1.44, 0.0], [97.7, 2.55, 0.63, 3.77, 0.87, 0.0], [140.55, 3.02, 0.21, 3.91, 0.78, 0.0], [202.88, 3.51, 0.53, 3.55, -0.55, 0.0], [245.74, 4.04, 0.38, 4.19, 0.7, 0.0], [311.96, 4.52, 0.22, 4.31, -1.28, 0.0], [397.67, 5.0, 0.05, 3.89, -0.84, 0.0], [471.69, 5.52, 0.27, 3.93, -0.1, 0.0], [534.02, 6.0, 4.06, -0.7, 0.0], [643.1, 6.52, 0.09, 3.9, -0.65, 0.0], [767.77, 7.01, 0.14, 4.15, -1.29, 0.0], [892.43, 7.5, 0.0, 3.64, 0.13, 0.0], [1013.2, 8.82, 0.06, 4.28, -0.95, 0.0], [1017.1, 8.85, 0.09, 4.21, -0.96, 0.0], [1032.68, 9.01, 0.22, 3.8, -0.7, 0.0], [1067.74, 9.54, 0.35, 3.73, 0.06, 0.0], [1098.91, 10.01, 0.28, 3.75, 0.29, 0.0], [1145.66, 10.5, 0.05, 3.72, 0.65, 0.0]], "hardest_pull_eV_per_Å": 3.43, "at_a_rise_of_Å": 1.25, "as_Al₄Cl₁₀_comes_clear": {"angle_from_the_normal_deg": 45, "kinetic_energy_of_its_sideways_motion_eV": 0.23, "kinetic_energy_of_its_rotation_and_vibration_eV": 1.19, "kinetic_energy_of_the_slab_eV": 0.39, "largest_move_of_an_atom_of_the_slab_Å": 1.02}}, "tests_of_the_method": {"The frozen removal energy in r²SCAN on a shifted 3×4 mesh": {"eV": 4.08, "difference_eV": -0.02, "difference_%": -0.4}}, "structure": {"about": "In Å, with atoms counted from 0.", "cell": [[11.281, 0.0, 0.0], [0.0, 7.977, 0.0], [0.0, 0.0, 29.3]], "symbols": ["Al", "Al", "Al", "Al", "Al", "Al", "Al", "Al", "Al", "Al", "Al", "Al", "Al", "Al", "Al", "Al", "Al", "Al", "Al", "Al", "Al", "Al", "Al", "Al", "Al", "Al", "Al", "Al", "Al", "Al", "Al", "Al", "Al", "Al", "Al", "Al", "Al", "Al", "Al", "Al", "Al", "Al", "Al", "Al", "Al", "Al", "Al", "Al", "Al", "Al", "Al", "Al", "Al", "Al", "Al", "Al", "Al", "Al", "Cl", "Cl", "Cl", "Cl", "Al", "Al", "Al", "Al", "Al", "Al", "Cl", "Cl", "Cl", "Cl", "Cl", "Cl", "Cl", "Cl"], "positions": [[1.41, 1.994, 2.0], [1.41, 5.983, 2.0], [4.23, 1.994, 2.0], [4.23, 5.983, 2.0], [7.051, 1.994, 2.0], [7.051, 5.983, 2.0], [9.871, 1.994, 2.0], [9.871, 5.983, 2.0], [2.82, 3.988, 3.41], [2.82, 0.0, 3.41], [5.64, 3.988, 3.41], [5.64, 0.0, 3.41], [8.461, 3.988, 3.41], [8.461, 0.0, 3.41], [0.0, 3.988, 3.41], [0.0, 0.0, 3.41], [4.23, 5.983, 4.82], [4.23, 1.994, 4.82], [7.051, 5.983, 4.82], [7.051, 1.994, 4.82], [9.871, 5.983, 4.82], [9.871, 1.994, 4.82], [1.41, 5.983, 4.82], [1.41, 1.994, 4.82], [5.655, 0.001, 6.26], [5.649, 3.99, 6.252], [8.452, -0.001, 6.223], [8.458, 3.985, 6.266], [7.061, 2.006, 7.739], [7.056, 5.97, 7.744], [9.853, 2.013, 7.711], [9.854, 5.946, 7.702], [8.491, 3.988, 9.252], [8.459, -0.017, 9.094], [-0.001, 3.993, 9.267], [-0.026, -0.005, 9.051], [9.889, 1.957, 10.577], [-4.891, -3.92, 16.176], [11.285, 3.981, 6.301], [11.272, 7.974, 6.236], [14.103, 3.988, 6.213], [14.09, 7.973, 6.308], [12.695, 5.969, 7.738], [12.692, 9.974, 7.739], [15.511, 6.0, 7.71], [15.524, 9.949, 7.72], [14.082, 7.996, 9.26], [14.124, 3.977, 9.062], [5.641, 7.965, 9.163], [5.638, 3.978, 9.115], [15.518, 9.98, 10.605], [15.518, 5.953, 10.55], [7.073, 9.992, 10.65], [7.085, 5.918, 10.724], [5.618, 3.978, 11.923], [2.865, 4.028, 11.904], [5.677, -0.02, 11.899], [2.637, 4.233, 16.157], [-5.365, -4.79, 14.186], [-4.766, -5.499, 17.522], [-6.714, -2.669, 16.636], [-3.309, -2.58, 16.001], [9.87, 6.024, 10.575], [1.407, 5.981, 10.592], [1.438, 2.049, 10.642], [0.036, -0.002, 11.836], [-2.797, 0.019, 11.919], [-1.103, 1.647, 14.789], [-0.943, 2.0, 16.82], [-8.323, -5.799, 16.168], [-2.874, 0.417, 14.31], [-1.144, 3.334, 13.498], [-6.451, -0.259, 13.836], [0.541, 0.286, 14.122], [1.22, 5.16, 17.363], [2.212, 4.894, 14.068]], "held_atoms": [0, 1, 2, 3, 4, 5, 6, 7, 8, 9, 10, 11, 12, 13, 14, 15, 16, 17, 18, 19, 20, 21, 22, 23], "kicked_atoms": [65, 73], "direction_of_the_kick": [0, 0, 1], "moves_of_over_0.2_Å_by_the_end_of_the_trial_at_6.039_eV": {"Al 34": [0.02, -0.04, -0.2], "Al 37": [-0.11, 1.45, 2.18], "Al 57": [-0.3, 0.24, 1.11], "Cl 58": [0.26, 0.94, -0.3], "Cl 59": [-0.67, 3.28, 2.93], "Cl 60": [-0.08, 0.26, 0.26], "Cl 61": [0.04, 1.1, 1.7], "Al 63": [0.04, -0.17, -0.12], "Al 65": [-3.33, -1.61, 10.5], "Al 66": [0.04, -0.06, -0.19], "Al 67": [-2.79, 1.25, 5.77], "Cl 68": [-1.39, 2.47, 4.17], "Cl 69": [-0.38, 1.74, 3.12], "Cl 70": [-1.36, 2.99, 4.19], "Cl 71": [-2.34, -2.43, 6.46], "Cl 72": [0.71, 0.24, 0.2], "Cl 73": [-5.8, 2.47, 8.14], "Cl 74": [-0.17, 0.97, -0.24], "Cl 75": [0.28, -1.94, 1.77]}}, "run_times": ["r²SCAN relaxation in VASP (76 atoms): 1,384 s on 32 vCPUs (AMD EPYC).", "single point in VASP (r²SCAN), 5 runs (62 to 76 atoms): 337 to 1,551 s each on 32 vCPUs (AMD EPYC, Intel Xeon).", "single points of a free atom or molecule in VASP, in several spin states (r²SCAN), 2 runs (2 to 14 atoms): 43 to 200 s each on 16 vCPUs (AMD EPYC, Intel Xeon).", "a leg of a r²SCAN trajectory in VASP, 6 runs (76 atoms): 920 to 9,042 s each on 32 vCPUs (AMD EPYC, Intel Xeon).", "single points in VASP (r²SCAN, r²SCAN+rVV10, PBEsol, RPBE), 2 runs (74 to 76 atoms): 403 to 2,548 s each on 32 vCPUs (AMD EPYC, Intel Xeon).", "single points of a free atom or molecule in VASP, in several spin states (r²SCAN, r²SCAN+rVV10, PBEsol, RPBE) (2 atoms): 80 s on 16 vCPUs (Intel Xeon).", "r²SCAN single point in VASP, with Bader's charges by critic2 (76 atoms): 216 s on 32 vCPUs (AMD EPYC)."]}